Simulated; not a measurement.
{"formula": "Ca3Au2As", "space_group": "P-3m1", "property": "optical response and colour of a metal", "method": {"name": "r²SCAN", "program": "dft", "known_error": "In our tests on 21 metals, its reflectance near 633 nm missed the measured one by 4 percentage points in the median, but by 19 to 28 in copper, TiN and AuAl₂, and in an earlier test by 38 in VN."}, "notes": ["The spectrum is that of independent particles, without local fields or spin–orbit coupling. The free electrons' damping isn't calculated, but taken as 0.1 eV. The transitions between bands are smeared by 0.1 eV, and their lifetimes, which would smooth peaks and dips, are left out.", "A reflectance is a flat surface's at normal incidence, and the colour is that of its mirror reflection in daylight. They and ε are means over polarisations. The film is free-standing and has that mean ε, and the sunlight is AM1.5G. The sphere is far smaller than the wavelength, and a value for a range is a mean over photon energy. The dip is the lowest clear local minimum from 390 to 750 nm, and its place is only rough.", "r²SCAN puts the filled d bands of Au too high, so any transitions from them begin too low, in a true metal by some tenths of an eV.", "The lowest plasmon is taken as the first energy at which ε₁ rises through zero with an ε₂ under 2, or under 5 if that zero is sharp. The strongest peak of energy loss can lie far higher. Over 8 eV ε₁ often grazes zero, so the plasmon can be many eV wide, and another zero could have counted. Its energy hasn't been tested against measurement."], "values": {"unscreened_plasma_energy_of_free_electrons_eV": 3.81, "least_unscreened_plasma_energy_over_polarisations_eV": 3.63, "polarisation_of_plasmon_and_onset": "none, as they are those of the mean ε", "lowest_plasmon_eV": 11.47, "interband_onset_eV": null, "reflectance_percent": {"450 nm": 53, "550 nm": 55, "633 nm": 49, "650 nm": 47}, "permittivity_at_633_nm": {"ε1": 5.6, "ε2": 19}, "dip_in_reflectance": {"wavelength_nm": 740, "reflectance_percent": 36}, "interband_ε2": {"0.5 eV": 41, "0.75 eV": 17, "1 eV": 19, "1.25 eV": 19, "1.5 eV": 10, "2 eV": 19, "3 eV": 7.4, "5 eV": 5.2}, "colour_CIELAB": {"L*": 78, "a*": -2, "b*": 1, "C*": 2}, "sunlight_absorbed_by_an_opaque_piece_percent": 47, "daylight_through_a_10_nm_film_percent": 26, "width_of_hyperbolic_range_eV": 0.0, "absorption_of_a_small_sphere_in_water_um2_per_um3": {"400 to 700 nm": 22, "700 to 1350 nm": 9.2}, "mean_interband_ε2_from_800_to_2500_nm": 19}, "structure": {"cell": {"a": 5.045, "c": 6.435}, "sites": [["Ca", "1a", 0, 0, 0], ["Ca", "2d", "1/3", "2/3", 0.3437], ["Au", "2d", "1/3", "2/3", 0.8737], ["As", "1b", 0, 0, 0.5]], "relaxed_in": "r²SCAN", "starting_structure": "a calculated one from the Alexandria database"}, "ground_state": {"method": "r²SCAN", "program": "dft", "energy_above_hull_meV_per_atom": 68, "magnetic_order": "none"}, "notes_on_the_results": {"notes": ["The free electrons' plasma energy is 3.81 eV (3.9 across c and 3.6 along c). The mean ε₁ first rises through zero at 1.55 eV, but with an ε₂ of 9.8 that is too damped to count as a plasmon. The lowest zero that is sharp, or has little loss, is the plasmon at 11.47 eV. By axis, the lowest plasmons are: none under 8 eV (a zero at 1.57 eV is too damped) across c and 6.99 eV (a zero at 0.78 eV is too damped) along c.", "Up to 8 eV, the mean ε₂ of the transitions between bands has local peaks of 22 at 1.1 eV, 20 at 2.1 eV and 6.5 at 4.2 eV. It is already over 1 at 0.3 eV, the lowest energy that is looked at, so no onset is given. A clear window, in which it stays under 1 just above the plasmon, is looked for only where the plasmon lies under 5 eV.", "At 633 nm, depending on the polarisation, it reflects 51% across c and 46% along c, a contrast of 5 points.", "Between 0.5 and 5 eV, a small sphere of it in water absorbs with its most prominent peak at 3.40 eV, where its cross-section for each volume is 63 μm² per μm³ and ε is −2.3 + 5.4i for the polarisation that absorbs most. By 5 eV that cross-section has risen further, to 77. The sphere's plasmon needs ε₁ near −3.5 and a small ε₂.", "From 4.49 eV to 4.95 eV, ε₁ is negative for one polarisation and positive for another, and that is the widest of several such stretches. But to count as hyperbolic it has to be larger in size than ε₂ in both, and no such range is 0.05 eV wide. Within that stretch it comes nearest at 4.81 eV, where ε is −0.68 + 5.8i across c and 0.72 + 6.1i along c."]}, "run_times": {"this_property": ["r²SCAN single point with independent-particle optics (6 atoms, 525 k-points, 98 bands, k·p interpolation between the k-points): 65 s on 4 vCPUs (AMD EPYC)."]}}